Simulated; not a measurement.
{"material": "amorphous Sn₆₅Zn₃₅ oxide", "family": "amorphous oxide semiconductors", "design": {"base": "Sn", "second": "Zn", "second_percent": 35, "third": null, "third_percent": 0, "fourth": null, "fourth_percent": 0}, "nominal_atomic_percent": {"O": 62.26, "Sn": 24.53, "Zn": 13.21}, "method": "One cell of this glass, which learned potentials quenched from the melt and DFT then relaxed. One cell's values scatter about the glass's. Springs kept the hot anions from pairing. So fast a quench leaves more disorder than a real glass has, and the composition may really crystallise or unmix. VASP then calculated the cells in r²SCAN+rVV10 at one k-point, without spin. A cell counts as relaxed if no force is over 0.15 eV/Å. A learned potential proposes how the ions follow a strain or a field, and directions in which it slides are pinned. That can leave one cell's modulus a fifth too high. The moduli are Voigt's averages, an upper bound. Neighbours are counted within 1.32 times the cation's usual distance to its three nearest anions, and their means are over the cations. The mean bond length averages each kind of bond's median. The formation energy is from the elements' crystals and molecules, whose runs had their own cutoff and k-meshes, with no correction. The electrons' responses are plain r²SCAN's. ε∞ is from our DFT code, by perturbation theory on a 3×3×3 mesh, with the cells as VASP had relaxed them. The ions' part of κ is VASP's, with Born charges from a finite field at one k-point. The spectrum is VASP's, of independent electrons on a 3×3×3 mesh, with the empty bands raised by HSE06's shift. Tauc's line is fitted where α is 30,000 to 200,000 per cm, and no gap is given where it ends well below the cells' lowest transitions. The index is at 633 nm, from our DFT code's ε∞, with that spectrum's dispersion.", "check_against_measurements": {"summary": "Against measurements on dense films and bulk glasses of oxides and oxynitrides, this method's mean error, and its root-mean-square error in a change, were: density 1% low and 5% (45 cases); Young's modulus 18% low and 21% (29 cases); index 1% high and 3% (34 cases); dielectric constant κ 3% low and 37% (76 cases); Tauc gap 13% low and 23% (31 cases, and 1 with no value). Over amorphous materials of all sorts, they were 1% high and 2% for 50 bond lengths, and 1% high and 13% for 53 coordination numbers. No formation energy or thermal conductivity was compared. Those cases had ε∞ from VASP's finite field at one k-point, so the index and κ with our DFT code's ε∞ haven't been compared with measurements.", "properties": {"density": {"bar": "met", "least_change_taken_as_resolved": "12%"}, "Young's modulus": {"bar": "missed, with an error in a change of 21% (23% among films), against a bar of 11% and 64% for predicting no change", "least_change_taken_as_resolved": "26%"}, "refractive index": {"bar": "missed, with an error in a change of 4.1% among films, against a bar of 3.5% and 19% for predicting no change", "least_change_taken_as_resolved": "7%"}, "dielectric constant κ": {"bar": "missed, with an error in a change of 37% (45% among films), against a bar of 15% and 90% for predicting no change", "least_change_taken_as_resolved": "57%"}, "mean bond length": {"bar": "missed, with an error in a change of 2.7% among films, against a bar of 2% and 22% for predicting no change", "least_change_taken_as_resolved": "4%"}, "mean coordination number": {"bar": "missed, with an error in a change of 13% (15% among films), against a bar of 10% and 69% for predicting no change", "least_change_taken_as_resolved": "17%"}}}, "atoms_in_the_cell": {"O": 61, "Sn": 24, "Zn": 13}, "density_g_per_cm3": 6.501, "youngs_modulus_gpa": 118.757, "mean_coordination": 5.297, "mean_bond_length_angstrom": 2.038, "formation_energy_ev_per_atom": -1.711, "static_dielectric_constant": 15.285, "refractive_index": 2.181, "bulk_modulus_gpa": 122.819, "shear_modulus_gpa": 44.351, "electronic_dielectric_constant": 4.448, "hse06_gap_between_levels_at_gamma_ev": 2.042, "failures": [], "structure_from_the_learned_potential": {"cubic_cell_side_angstrom": 10.612, "positions_angstrom": {"O": [[0.301, 6.304, 6.087], [2.483, 4.838, 6.696], [1.674, 1.261, 3.645], [8.261, 0.164, 1.626], [6.934, 2.28, 0.388], [4.459, 1.941, 5.523], [5.424, 10.526, 0.756], [2.429, 9.2, 2.842], [7.528, 4.084, 5.455], [9.943, 3.498, 7.137], [3.984, 8.866, 8.432], [2.274, 3.482, 9.385], [9.897, 2.718, 9.598], [6.959, 1.394, 3.827], [7.631, 9.908, 5.44], [4.514, 0.497, 3.23], [4.784, 9.709, 5.804], [8.573, 6.461, 3.87], [5.143, 3.15, 2.618], [1.506, 2.253, 6.235], [8.284, 3.991, 2.503], [0.204, 5.558, 9.057], [8.645, 6.002, 7.685], [7.347, 1.284, 6.991], [5.404, 5.452, 3.888], [5.445, 4.759, 10.54], [5.02, 8.236, 3.294], [6.637, 7.092, 5.858], [9.523, 7.554, 1.167], [9.321, 8.66, 8.878], [2.212, 0.915, 8.395], [4.74, 1.79, 8.89], [5.993, 6.643, 8.347], [7.278, 3.859, 8.319], [10.337, 0.354, 7.126], [6.749, 6.232, 1.876], [10.233, 2.115, 1.656], [2.878, 4.005, 4.133], [0.258, 4.346, 4.107], [6.6, 9.587, 8.008], [1.417, 8.077, 8.515], [1.79, 7.004, 0.685], [0.131, 9.949, 0.817], [7.115, 8.409, 10.587], [2.767, 9.631, 10.581], [8.318, 0.271, 9.594], [9.52, 1.567, 4.608], [0.258, 4.908, 1.409], [3.11, 5.97, 9.309], [4.987, 4.609, 6.789], [8.262, 5.414, 10.475], [2.798, 1.507, 1.295], [2.853, 6.577, 3.986], [3.91, 7.338, 6.092], [2.939, 4.748, 1.539], [4.79, 7.303, 0.609], [7.514, 8.807, 2.983], [9.545, 8.443, 6.444], [2.014, 9.694, 5.778], [0.478, 7.062, 3.19], [10.244, 9.635, 4.09]], "Sn": [[10.012, 7.59, 4.725], [10.304, 7.198, 7.886], [6.515, 6.517, 10.288], [8.506, 10.062, 7.453], [6.665, 7.182, 3.832], [9.124, 4.43, 8.893], [6.053, 0.644, 5.531], [8.931, 5.764, 1.811], [8.956, 9.21, 0.188], [4.914, 5.076, 1.837], [3.182, 7.771, 10.066], [5.436, 8.227, 7.141], [1.585, 5.388, 2.943], [1.64, 5.121, 10.448], [8.431, 10.501, 3.647], [3.858, 5.418, 5.319], [8.811, 1.726, 0.365], [6.89, 5.301, 6.913], [0.623, 0.591, 5.234], [3.598, 10.284, 1.618], [3.435, 8.582, 4.488], [2.24, 9.665, 7.792], [3.509, 2.182, 3.637], [0.782, 4.24, 6.0]], "Zn": [[0.954, 0.808, 1.773], [8.478, 2.57, 6.154], [3.457, 1.954, 7.168], [3.643, 4.534, 8.252], [6.088, 8.836, 1.58], [6.114, 1.422, 1.959], [9.774, 3.017, 3.245], [6.1, 0.223, 9.483], [6.816, 3.671, 3.747], [3.114, 1.85, 10.041], [5.994, 3.144, 9.551], [0.79, 8.33, 1.698], [0.458, 1.959, 8.142]]}}, "structure_relaxed_by_dft": {"cubic_cell_side_angstrom": 10.609, "positions_angstrom": {"O": [[0.319, 6.31, 6.09], [2.498, 4.807, 6.691], [1.673, 1.261, 3.651], [8.249, 0.165, 1.627], [6.94, 2.3, 0.389], [4.443, 1.946, 5.517], [5.422, 10.526, 0.748], [2.425, 9.206, 2.844], [7.539, 4.091, 5.447], [9.938, 3.508, 7.141], [3.99, 8.864, 8.437], [2.29, 3.479, 9.384], [9.899, 2.716, 9.597], [6.95, 1.408, 3.828], [7.614, 9.909, 5.432], [4.513, 0.485, 3.246], [4.766, 9.712, 5.811], [8.58, 6.456, 3.866], [5.14, 3.138, 2.611], [1.502, 2.248, 6.229], [8.275, 3.975, 2.487], [0.202, 5.566, 9.07], [8.648, 6.005, 7.681], [7.322, 1.287, 6.993], [5.406, 5.451, 3.886], [5.429, 4.749, 10.532], [5.026, 8.258, 3.308], [6.628, 7.093, 5.852], [9.524, 7.542, 1.16], [9.316, 8.656, 8.877], [2.203, 0.908, 8.405], [4.739, 1.78, 8.875], [5.986, 6.636, 8.344], [7.281, 3.858, 8.31], [10.305, 0.372, 7.111], [6.749, 6.227, 1.873], [10.24, 2.117, 1.646], [2.89, 4.012, 4.116], [0.276, 4.345, 4.099], [6.6, 9.57, 8.0], [1.404, 8.096, 8.53], [1.81, 6.992, 0.717], [0.123, 9.946, 0.813], [7.108, 8.403, 10.582], [2.757, 9.632, 10.588], [8.312, 0.272, 9.584], [9.511, 1.572, 4.607], [0.257, 4.904, 1.412], [3.097, 5.981, 9.29], [5.001, 4.602, 6.784], [8.253, 5.41, 10.463], [2.811, 1.512, 1.31], [2.875, 6.58, 3.972], [3.9, 7.333, 6.098], [2.942, 4.735, 1.534], [4.784, 7.3, 0.618], [7.527, 8.802, 2.982], [9.53, 8.445, 6.441], [1.996, 9.666, 5.778], [0.505, 7.081, 3.208], [10.241, 9.644, 4.092]], "Sn": [[10.011, 7.592, 4.726], [10.302, 7.202, 7.886], [6.504, 6.512, 10.283], [8.496, 10.059, 7.446], [6.668, 7.182, 3.826], [9.125, 4.429, 8.894], [6.036, 0.652, 5.529], [8.923, 5.753, 1.802], [8.948, 9.198, 0.185], [4.914, 5.058, 1.839], [3.178, 7.771, 10.074], [5.43, 8.218, 7.136], [1.595, 5.404, 2.931], [1.646, 5.114, 10.446], [8.426, 10.507, 3.646], [3.864, 5.411, 5.319], [8.81, 1.718, 0.364], [6.899, 5.303, 6.906], [0.614, 0.591, 5.231], [3.607, 10.281, 1.623], [3.427, 8.58, 4.486], [2.257, 9.66, 7.786], [3.503, 2.181, 3.63], [0.781, 4.243, 5.999]], "Zn": [[0.951, 0.793, 1.792], [8.475, 2.567, 6.162], [3.438, 1.979, 7.167], [3.67, 4.543, 8.255], [6.086, 8.837, 1.583], [6.121, 1.422, 1.947], [9.775, 3.018, 3.244], [6.091, 0.213, 9.471], [6.817, 3.645, 3.747], [3.116, 1.837, 10.04], [5.992, 3.134, 9.536], [0.791, 8.336, 1.703], [0.445, 1.955, 8.14]]}}, "run_times": ["r²SCAN response to a field in our DFT code, 4 runs (98 to 101 atoms): 26 to 29 s each on one H100."]}